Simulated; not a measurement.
{"formula": "La3Ga4Si2", "space_group": "C2/m", "property": "plasma frequency and Fermi velocity", "method": {"name": "r²SCAN", "program": "The DFT code and BoltzTraP2 26.3.1", "known_error": "In our tests on 28 metals, its plasma frequencies missed the measured ones by 13% in the median and were mostly too high, most of all in the magnets Fe and FeSn, at 1.7 and 2.6 times the measured."}, "notes": ["BoltzTraP2 interpolated the bands from 760 irreducible k-points. The sums over the Fermi surface are at 300 K, without spin–orbit coupling. The plasma frequency is Drude's, unscreened. All electrons are taken to have one mean free path λ, which isn't calculated. Correlations that make electrons heavier are left out."], "structure": {"cell": {"a": 11.555, "b": 4.207, "c": 8.548, "beta": 97.33}, "sites": [["La", "2a", 0, 0, 0], ["La", "4i", 0.3323, 0, 0.335], ["Ga", "4i", 0.0517, 0, 0.3839], ["Ga", "4i", 0.2762, 0, 0.9429], ["Si", "4i", 0.3873, 0, 0.7217]], "relaxed_in": "r²SCAN", "starting_structure": "a calculated one from the Alexandria database"}, "values": {"plasma_frequency_eV": 3.36, "rms_fermi_velocity_1e5_m_per_s": 5.85, "resistivity_times_mean_free_path_1e-16_ohm_m2": 26.2, "lowest_plasma_frequency_eV": 2.71, "highest_plasma_frequency_eV": 3.69, "resistivity_times_mean_free_path_along_best_axis_1e-16_ohm_m2": 22.3, "resistivity_times_mean_free_path_along_worst_axis_1e-16_ohm_m2": 37.3}, "ground_state": {"method": "r²SCAN", "program": "dft", "energy_above_hull_meV_per_atom": 0, "magnetic_order": "none"}, "notes_on_the_results": {"notes": ["The plasma frequency is 3.69 eV along b, 3.60 at 19° from [10−1] and 2.71 at 2° from [101], with a root mean square of 3.36. On their own k-mesh, these sums have 0.29 states per eV and atom at the Fermi level.", "The resistivity times λ is 22.3 × 10⁻¹⁶ Ω m² along b, 23.3 at 19° from [10−1] and 37.3 at 2° from [101], with a harmonic mean of 26.2."]}, "run_times": {"this_property": ["r²SCAN single point with band energies, 5 runs (9 atoms, 240 k-points): from 10 s (bands at 112 k-points) to 23 s (bands at 314 k-points) on 16 vCPUs (AMD EPYC), summing to 96 s.", "BoltzTraP2, band interpolation and Boltzmann transport, 3 runs (9 atoms, 4 bands): from 4 s (112 irreducible k-points) to 5 s (760 irreducible k-points) on 4 vCPUs (AMD EPYC), summing to 13 s.", "Together these used 26 vCPU-minutes."]}}